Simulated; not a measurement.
{"material": "amorphous SiO₂/largely crystalline HfO₂ with an oxide layer of 50% B and 50% Sc", "family": "dipole layers between amorphous silica and largely crystalline hafnia", "design": {"dopant": "B", "codopant": "Sc", "share": 50}, "added_cations_1e14_per_cm2": {"B": 3.63, "Sc": 3.63}, "method": "Learned potentials made this structure. NEP89 quenched the two films, and PET-MAD relaxed them, and then, with every mass set to 25 u, melted the middle of the stack at 5000 K, held it at 3200 K for 4.5 ps, cooled it to 1400 K in 9 ps and then to 100 K, and relaxed it. r²SCAN at 500 eV (PAW, Γ point, dipole correction) then relaxed it for up to 12 steps, towards 0.12 eV/Å. Atoms tagged 0 stayed where the potentials put them, and those tagged 2 moved as one body. The undoped stacks' and crystalline oxides' values were calculated beforehand in the DFT code, with the same PAW files. A threshold shift is the vacuum step of a blank, which is the same stack with a layer of HfO₂, less this stack's.", "check_against_measurements": "This method missed its check: for six elements, differences between mean shifts were 0.32 V off, where 0.25 was allowed and predicting no change gives 0.44. That supports a large change's direction, and not its size. The other quantities are unchecked. No measured shift was compared for B. Measured with Sc alone, in other stacks: −0.05 V for a whole film of its oxide, with fixed charge taken out (Adachi et al., ECS Transactions 11(4), 157, 2007).", "limits": "There is no silicon channel, gate metal or fixed charge, and the layer was put at the interface by hand. The potentials have no explicit long-range electrostatics. PET-MAD's energies favour large dipoles more than r²SCAN's do, so it probably exaggerates differences between layers. The slab's free faces can set its gap. The melt's height is fixed by an assumed volume for each oxide, which the added thickness mostly repeats.", "note": "This is one small glass. Its step scatters from glass to glass by 0.6 to 1.2 V, depending on the layer, so only the mean of many is a prediction. A state's shares are as the DFT code divides it among the atoms, and another division would give other shares.", "zero_of_the_shifts": "The blank only adds HfO₂ to HfO₂, which should shift nothing, yet its vacuum step lies 0.26 ± 0.05 V from that of the stack with no layer, for an unknown cause. So the zero of these shifts is unsure by about that much, and those from the blank were mostly more negative than the measured ones. This layer's mean shift is negative from the blank and positive from the stack with no layer, so the calculation doesn't show which way it moves a threshold.", "threshold_shift_of_all_cells_V": {"mean": -0.208, "standard_error": 0.075, "cells": 126, "mean_from_the_stack_with_no_layer": 0.061}, "r2SCAN": {"vacuum_step_hafnia_less_silica_eV": -0.955, "slab_gap_eV": 4.312, "highest_filled_state_shares": {"Si": 0.0, "O": 0.95, "Hf": 0.05, "Sc": 0.0, "B": 0.0}, "lowest_empty_state_shares": {"Si": 0.0, "O": 0.33, "Hf": 0.29, "Sc": 0.37, "B": 0.0}, "threshold_shift_V": 0.334, "largest_force_left_eV_per_angstrom": 0.071, "dopants": {"B": {"effective_coordination_number": 3.17, "oxygen_bond_angstrom": 1.385, "share_of_its_oxygens_on_Si": 0.38, "share_of_its_oxygens_on_Hf": 0.69}, "Sc": {"effective_coordination_number": 4.41, "oxygen_bond_angstrom": 2.056, "share_of_its_oxygens_on_Si": 0.24, "share_of_its_oxygens_on_Hf": 0.82}}, "Si_O_Si_bridges": 42, "oxygens_on_one_Si": 12, "O_O_bonds": 0}, "structure_from_the_learned_potentials": {"cell_angstrom": [10.5, 10.5, 29.0], "elements": "Si O O Si Si O O O O Si O O O Si O Si O Si O O O O Si O Si Si Si Si O O Si O O O Si Si Si Si O O O O Si O O O Si O O O O O O O O Si O O O O O O O O O Si O Si O Si O Si O O O Hf O O Hf O Hf Hf Hf O O Hf Hf O Hf O O O Hf O Hf O O O O O Hf Hf O O Hf O Hf O O O O O O Hf Hf O O Hf O O O O O Hf O Hf O O O Hf O Hf O O O Hf Hf O O Hf O O O O O O O O Sc O B O Sc O O Sc B B O B O O O Sc", "tags": "01111010111010101101110001110011001101001000010100111111110111100010000121221121212121122221121111212221221111211112212212112222221221121211212111111111111111111111", "positions_angstrom": [[6.169, 8.598, 8.662], [3.501, 6.372, 14.237], [9.746, 3.192, 9.842], [9.849, 10.07, 10.874], [8.116, 3.98, 13.425], [3.147, 6.063, 6.903], [2.564, 5.777, 11.747], [7.966, 6.501, 6.159], [5.43, 7.953, 9.917], [8.124, 8.144, 12.331], [7.714, 0.344, 14.1], [3.481, 0.656, 8.322], [6.884, 3.577, 12.438], [1.668, 5.991, 7.593], [6.557, 8.399, 12.247], [1.436, 3.488, 6.294], [4.059, 8.055, 12.028], [1.913, 2.617, 12.997], [7.749, 8.847, 8.853], [2.501, 3.988, 13.627], [4.96, 1.248, 10.348], [1.232, 7.869, 11.492], [9.06, 3.06, 6.639], [9.16, 4.525, 7.284], [2.323, 1.757, 8.51], [10.312, 3.956, 11.154], [5.577, 4.504, 12.323], [1.521, 6.446, 10.689], [2.502, 4.258, 5.281], [5.231, 5.897, 5.503], [8.869, 7.89, 9.522], [9.331, 4.142, 12.397], [0.892, 1.212, 9.032], [1.892, 6.64, 9.073], [5.458, 7.527, 11.454], [7.706, 1.532, 15.222], [6.396, 6.218, 6.647], [1.377, 9.176, 12.411], [6.425, 4.864, 7.584], [9.197, 1.808, 7.673], [7.808, 5.339, 14.179], [5.918, 7.503, 7.502], [6.14, 3.351, 7.007], [2.119, 2.193, 6.958], [5.834, 2.175, 8.076], [2.916, 2.756, 9.648], [3.899, 4.96, 5.93], [4.686, 9.099, 14.102], [10.445, 3.09, 5.699], [4.702, 3.563, 6.258], [0.958, 6.162, 13.973], [0.978, 3.02, 11.737], [0.257, 5.443, 10.674], [8.39, 2.845, 14.558], [5.774, 5.971, 11.651], [3.895, 2.362, 10.913], [4.592, 3.742, 11.325], [9.061, 0.76, 10.168], [7.493, 2.953, 6.124], [5.137, 4.736, 13.871], [8.49, 7.267, 11.0], [10.093, 8.913, 9.773], [0.597, 9.073, 13.93], [9.209, 6.753, 8.491], [0.376, 6.528, 6.672], [5.028, 0.92, 8.741], [8.501, 7.888, 13.893], [9.854, 1.72, 9.155], [5.696, 10.062, 8.241], [9.309, 6.097, 7.042], [1.32, 4.409, 7.654], [2.323, 5.569, 13.378], [7.428, 10.031, 21.902], [5.818, 3.519, 20.111], [2.175, 2.296, 23.667], [5.679, 3.667, 22.192], [1.941, 4.947, 16.379], [2.589, 2.152, 17.035], [3.93, 6.251, 23.295], [2.213, 8.409, 19.859], [2.178, 3.666, 22.194], [7.415, 7.764, 19.556], [9.178, 8.917, 22.194], [0.435, 8.245, 17.867], [5.681, 5.105, 23.718], [7.404, 2.233, 19.533], [0.279, 7.248, 19.629], [7.427, 7.505, 21.71], [0.43, 6.252, 23.295], [0.426, 7.504, 21.71], [9.178, 7.547, 23.668], [5.966, 6.298, 19.702], [4.732, 1.581, 17.057], [5.68, 10.356, 23.717], [9.45, 4.713, 18.236], [7.134, 7.239, 17.508], [8.95, 6.277, 19.444], [9.008, 1.027, 19.279], [2.175, 7.546, 23.67], [2.132, 8.357, 15.74], [2.178, 8.916, 22.196], [7.43, 6.252, 23.294], [3.923, 7.504, 21.711], [9.275, 3.46, 20.038], [0.428, 1.003, 23.292], [0.428, 10.03, 21.904], [2.465, 4.061, 18.045], [0.83, 5.543, 18.754], [2.762, 9.686, 12.99], [9.304, 8.736, 20.031], [0.424, 2.254, 21.708], [5.614, 8.709, 20.092], [7.529, 3.837, 18.117], [0.353, 2.062, 19.603], [4.574, 8.469, 15.938], [9.178, 10.355, 23.718], [3.922, 2.254, 21.709], [5.686, 4.679, 18.6], [0.43, 4.781, 21.905], [2.179, 10.354, 23.718], [1.179, 1.841, 14.2], [5.676, 2.297, 23.663], [0.2, 3.072, 17.772], [4.153, 7.316, 19.653], [2.181, 5.104, 23.719], [3.929, 1.003, 23.293], [9.176, 2.297, 23.664], [3.929, 4.78, 21.904], [5.676, 7.546, 23.666], [9.179, 3.668, 22.192], [3.737, 7.941, 17.794], [7.429, 1.003, 23.291], [3.928, 10.03, 21.904], [6.22, 1.774, 15.775], [8.972, 9.535, 12.143], [5.678, 8.918, 22.194], [2.16, 9.335, 17.88], [7.424, 2.256, 21.707], [3.712, 5.448, 18.964], [9.163, 9.74, 14.728], [9.18, 5.106, 23.718], [0.99, 0.346, 18.639], [7.429, 4.783, 21.902], [1.964, 3.245, 19.907], [7.567, 9.402, 18.297], [3.124, 1.814, 12.23], [9.449, 5.742, 16.49], [3.733, 10.275, 16.832], [0.888, 1.846, 16.139], [4.49, 3.593, 17.43], [4.743, 5.858, 14.531], [8.692, 8.663, 16.326], [7.82, 6.654, 15.534], [8.937, 0.893, 16.19], [0.707, 10.2, 15.957], [9.482, 9.952, 18.126], [7.334, 8.659, 17.109], [3.903, 8.947, 13.046], [5.497, 6.557, 15.44], [1.284, 9.237, 15.175], [5.935, 1.332, 18.571], [6.333, 9.147, 16.264], [0.736, 10.423, 11.612], [0.842, 6.376, 15.932]]}, "structure_after_r2SCAN": {"cell_angstrom": [10.5, 10.5, 29.0], "elements": "Si O O Si Si O O O O Si O O O Si O Si O Si O O O O Si O Si Si Si Si O O Si O O O Si Si Si Si O O O O Si O O O Si O O O O O O O O Si O O O O O O O O O Si O Si O Si O Si O O O Hf O O Hf O Hf Hf Hf O O Hf Hf O Hf O O O Hf O Hf O O O O O Hf Hf O O Hf O Hf O O O O O O Hf Hf O O Hf O O O O O Hf O Hf O O O Hf O Hf O O O Hf Hf O O Hf O O O O O O O O Sc O B O Sc O O Sc B B O B O O O Sc", "tags": "01111010111010101101110001110011001101001000010100111111110111100010000121221121212121122221121111212221221111211112212212112222221221121211212111111111111111111111", "positions_angstrom": [[6.169, 8.598, 8.662], [3.607, 6.283, 14.232], [9.75, 3.203, 9.81], [9.925, 10.063, 10.84], [8.177, 3.908, 13.336], [3.147, 6.063, 6.903], [2.592, 5.748, 11.759], [7.966, 6.501, 6.159], [5.46, 7.964, 9.938], [8.231, 8.109, 12.313], [7.847, 0.227, 14.007], [3.481, 0.656, 8.322], [6.973, 3.502, 12.317], [1.668, 5.991, 7.593], [6.665, 8.382, 12.239], [1.436, 3.488, 6.294], [4.182, 7.918, 12.113], [1.935, 2.6, 12.938], [7.749, 8.847, 8.853], [2.457, 3.962, 13.636], [4.977, 1.235, 10.34], [1.314, 7.877, 11.43], [9.06, 3.06, 6.639], [9.16, 4.525, 7.284], [2.323, 1.757, 8.51], [10.37, 3.943, 11.107], [5.686, 4.459, 12.222], [1.569, 6.429, 10.69], [2.502, 4.258, 5.281], [5.231, 5.897, 5.503], [8.894, 7.908, 9.5], [9.428, 4.11, 12.373], [0.892, 1.212, 9.032], [1.892, 6.64, 9.073], [5.571, 7.486, 11.458], [7.823, 1.433, 15.1], [6.396, 6.218, 6.647], [1.52, 9.197, 12.312], [6.425, 4.864, 7.584], [9.197, 1.808, 7.673], [7.836, 5.26, 14.079], [5.918, 7.503, 7.502], [6.14, 3.351, 7.007], [2.119, 2.193, 6.958], [5.834, 2.175, 8.076], [2.943, 2.766, 9.621], [3.899, 4.96, 5.93], [4.73, 9.117, 14.109], [10.445, 3.09, 5.699], [4.702, 3.563, 6.258], [1.051, 6.21, 14.018], [1.042, 2.99, 11.645], [0.299, 5.438, 10.657], [8.454, 2.77, 14.45], [5.939, 5.936, 11.597], [3.94, 2.382, 10.876], [4.675, 3.762, 11.204], [9.093, 0.757, 10.189], [7.493, 2.953, 6.124], [5.192, 4.629, 13.756], [8.564, 7.253, 10.968], [10.126, 8.928, 9.711], [0.8, 9.059, 13.841], [9.209, 6.753, 8.491], [0.376, 6.528, 6.672], [5.028, 0.92, 8.741], [8.648, 7.81, 13.847], [9.854, 1.72, 9.155], [5.696, 10.062, 8.241], [9.309, 6.097, 7.042], [1.32, 4.409, 7.654], [2.367, 5.552, 13.396], [7.624, 9.725, 21.795], [6.007, 3.239, 20.021], [2.37, 1.989, 23.56], [5.874, 3.361, 22.085], [2.137, 4.897, 16.342], [2.704, 1.964, 16.857], [4.126, 5.944, 23.188], [2.397, 8.14, 19.776], [2.374, 3.359, 22.087], [7.594, 7.536, 19.435], [9.373, 8.611, 22.088], [0.67, 7.947, 17.731], [5.876, 4.799, 23.611], [7.587, 1.969, 19.417], [0.47, 6.981, 19.533], [7.622, 7.199, 21.604], [0.626, 5.946, 23.188], [0.621, 7.198, 21.603], [9.374, 7.24, 23.561], [6.168, 6.053, 19.494], [4.868, 1.39, 16.929], [5.876, 10.049, 23.61], [9.584, 4.482, 18.137], [7.346, 7.096, 17.386], [9.125, 6.043, 19.335], [9.206, 0.789, 19.158], [2.371, 7.239, 23.563], [2.308, 8.306, 15.666], [2.373, 8.61, 22.089], [7.626, 5.946, 23.187], [4.118, 7.198, 21.604], [9.449, 3.203, 19.936], [0.624, 0.696, 23.185], [0.624, 9.723, 21.797], [2.608, 3.856, 17.921], [0.98, 5.276, 18.683], [2.941, 9.733, 12.761], [9.517, 8.483, 19.908], [0.62, 1.947, 21.601], [5.797, 8.436, 19.99], [7.694, 3.583, 18.01], [0.542, 1.829, 19.506], [4.75, 8.301, 15.869], [9.374, 10.049, 23.611], [4.117, 1.947, 21.602], [5.835, 4.382, 18.512], [0.626, 4.475, 21.798], [2.374, 10.048, 23.612], [1.192, 1.743, 14.077], [5.871, 1.99, 23.556], [0.367, 2.872, 17.672], [4.339, 7.042, 19.539], [2.377, 4.798, 23.613], [4.124, 0.696, 23.186], [9.371, 1.99, 23.557], [4.124, 4.474, 21.798], [5.872, 7.24, 23.559], [9.374, 3.361, 22.085], [3.909, 7.678, 17.686], [7.625, 0.697, 23.184], [4.123, 9.723, 21.798], [6.332, 1.637, 15.645], [9.105, 9.485, 12.126], [5.873, 8.611, 22.087], [2.367, 9.112, 17.839], [7.619, 1.95, 21.601], [3.874, 5.172, 18.924], [9.331, 9.677, 14.656], [9.375, 4.799, 23.611], [1.18, 0.087, 18.603], [7.625, 4.476, 21.795], [2.156, 2.982, 19.79], [7.743, 9.231, 18.237], [3.206, 1.866, 12.217], [9.591, 5.567, 16.418], [3.914, 10.074, 16.859], [0.958, 1.692, 16.027], [4.621, 3.388, 17.297], [4.853, 5.747, 14.452], [8.888, 8.583, 16.262], [7.995, 6.538, 15.457], [9.086, 0.851, 16.048], [0.782, 10.065, 15.904], [9.691, 9.688, 18.076], [7.522, 8.528, 17.022], [4.017, 8.935, 13.007], [5.655, 6.431, 15.33], [1.436, 9.158, 15.11], [6.098, 1.145, 18.42], [6.513, 8.997, 16.172], [0.829, 10.43, 11.535], [0.976, 6.32, 16.006]]}, "run_times": ["melt and quench of 2 cells with the learned potential PET-MAD, 64 runs (164 atoms): 2,344 to 6,112 s each on 4 vCPUs (AMD EPYC, Intel Xeon).", "r²SCAN relaxation, 128 runs (164 atoms): 100 to 1,274 s each on 16 vCPUs (AMD EPYC, Intel Xeon).", "HSE06 single point, 4 runs (164 atoms): 484 to 896 s each on 16 vCPUs (AMD EPYC, Intel Xeon)."]}